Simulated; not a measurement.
{"film": "amorphous In–Ga–Zn oxide (In:Ga:Zn = 2:3:1)", "defect": "one F in place of an O", "series": "F atoms in place of O in amorphous In–Ga–Zn oxide (In:Ga:Zn = 2:3:1), from site to site", "method": "Plane-wave PAW DFT in our DFT code, at the one k-point (¼, ¼, ¼) and at the film's own fixed lattice. r²SCAN found the structures, with the middle of a smooth cutoff at 330 eV in the searches and then at 540 eV. HSE06, DD-PBE0 and HISS are single points at those structures, at 510 eV. DD-PBE0 has 1/ε∞ = 0.282 of exact exchange, by the film's calculated ε∞, and HISS is a double range-separated hybrid. An even number of electrons was relaxed without spin, and then tested for a lower magnetic state in r²SCAN, but not in the hybrids. \"HSE06, relaxed\" is no single point, but has each structure converged again in HSE06. At each charge DFT relaxed starting structures about the site. Where a first round of those gave a form of the wanted sort, with an even number of electrons, a learned potential proposed more. The lowest form of that sort was taken, which needn't be the lowest in the cell. Where hops were searched, it then settled, step by step, into any lower minimum that it reaches with its charge kept, either over less than 0.2 eV or, if that minimum is no hop away, by a way no higher than its lowest hop. The film wasn't annealed about it. At +1 it's the ion F⁻ at the chosen O's site, or within 2.5 Å of it. At −1, r²SCAN searched for a form that traps two further electrons on metals, of which one lies within 4.2 Å of that site or of the ion. Where there is none, or the level (+1/−1) lies over the conduction edge, it's a shallow donor as far as this search shows, and any such trap is at most metastable. Its starts had the ion at or beside its site, so that form and level are for an ion that has had no time to diffuse away. Parting into a neutral vacancy and a distant ion is often lower, and is estimated apart, where both were calculated. That adds the vacancy's formation energy to that of the added ion that is its cell's lowest in r²SCAN, with no interaction or barrier. Charge 0 wasn't searched, since all three traps of one electron that we tested gave it to the band in a larger cell. A formation energy has the Fermi level at the same method's conduction edge, counts F from ½F₂ and O from ½O₂ at rest, and has Kumagai and Oba's correction for a charge's images. A level (q/q′) is the Fermi level at which those charges' lowest forms tie. Unless they say otherwise, levels are counted from the same method's conduction edge in the perfect cell, with its atoms at rest, so a positive one is in the band. The valence edge is that cell's highest filled level, and a level under it means that the holes would rather be in the band. Two charges' forms may lie at different places, and what is calculated from both then includes the energy of that move. The edges are from a 2×2×2 mesh through Γ. Electrons that spread over more than a quarter of the atoms are the band's, and give no value. Atoms' charges and spins, lengths and harmonic wavenumbers are r²SCAN's, the last with all but the defect's own atoms held. A free energy adds the ideal gases, those atoms' modes and an O₂'s spin states, less the chosen O's three modes for each O of the film that those atoms include or replace, and no other change in the film's vibrations or edges. To see whether the glass itself had relaxed, each of r²SCAN's forms was undone and relaxed, which can miss a gain. A form one hop away wasn't, and may include one. It's the end of a hop that was recorded, and others may end lower. In, Ga and Zn count as bonded to O, F or N within 2.65, 2.35 and 2.5 Å, and to Cl within 0.35 more. Two anions are bonded within 2.1 Å, or 2.3 with Cl. A metal's count of O leaves out an added O₂. Its bond to O is broken or made if it passes that length by 0.15 Å on both sides. Coordinates are in Å from the middle of the defect's anions, or from the O that has most of a lone hole, as are a form's distances to the chosen site and to other forms. The film's change leaves out any atom that is added or taken out, with its bonds.", "film's_making": "The film is modelled by 8 cubic, periodic and stoichiometric cells of 174 atoms, with no surface and no hydrogen of their own. A learned potential cooled each from a melt, at 10 K/ps from 1,900 to 700 K, at no pressure. r²SCAN relaxed the cells to zero pressure, though a cube keeps a shear stress of about 1 GPa, and aged them: it put a vacancy (neutral, and +2) or a proton at each O, or a hydride beside each metal atom, relaxed, undid that and relaxed again, and kept any form that was over 0.04 eV lower with no O–O or metal–metal bond. A wider search can still find lower ones. A sputtered or ALD film isn't made so, and its structure may differ.", "known_errors": "At 30 sites of ten such defects in three compositions, r²SCAN's search was repeated with up to twice the starts and other random shakes. Of their 55 forms, 51 kept their energy within 0.05 eV. The other four differed by 0.3 to 0.5 eV (20 to 35% of r²SCAN's mean gap), two each way, so a search can miss a lower form. The two that fell were among the five traps beside F or Cl, so the level (+1/−1) may well be too high, there by 0.15 eV. In cells four times as large, relaxed again in r²SCAN at the lower cutoff and with no new search, 55 formation energies moved by 0.13 eV, and 39 levels by 0.12 (root mean squares; both about 9% of that gap). Those of charged added O, of two holes and of two trapped electrons moved by up to 0.5. At the same structures, 16 r²SCAN levels differed in VASP by 0.04 eV, and 47 formation energies by 0.08 (root mean squares; 3 and 6% of that gap). From each method's conduction edge, 27 two-electron levels of added O, and of N, F or Cl in an O's place, lay on average 0.60 eV higher in r²SCAN than in the RPA with G₀W₀'s edge, and 0.42 higher in HSE06 (20 and 14% of G₀W₀'s gap). DD-PBE0's and HISS's differed from the RPA's by 2 and 4% of it (root mean squares).", "lab_check": "No energy or level of this defect in an amorphous film was compared with a measurement, so those and their trends with composition are unchecked. In crystals, the enthalpies of making ZnF₂ and GaF₃ from their metals' oxides and F₂, with O₂ given off, were compared with measured ones, at 298 K and with r²SCAN's harmonic modes. HSE06's were 2.5% off (0.05 eV for each F; a root mean square), within our bar of 0.2 eV, r²SCAN's and DD-PBE0's 3%, and HISS's 6%. In crystalline In₂O₃ and ZnO, r²SCAN's search found no form that traps further electrons. That agrees with measured films of In₂O₃ and (Mg,Zn)O, in which F is a shallow donor, though most of their F gives no carrier. HSE06's gap of amorphous InGaZnO₄ is 21% under measured ones, and DD-PBE0's and HISS's are 8 to 9% over.", "cell": {"atoms": "In24 Ga36 Zn12 O102", "side_Å": 13.13, "film's_density_g/cm³": 5.81}, "site": "cell 6, site 103 (InGa2), an O that was chosen at random, apart from its cell's others", "that_O_in_the_perfect_film": {"its_metals_(and_how_many_O_each_has)": "Ga at 1.86 Å (4 O), In at 2.05 Å (5 O), Ga at 2.23 Å (5 O)", "Bader_charge_e": -1.3, "electron's_potential_energy_over_the_mean_at_O_eV": -0.2, "atoms_within_3.5_Å_of_it_xyz": "O 0.00 0.00 0.00; Ga 0.19 -1.83 0.28; In -0.84 0.48 -1.81; Ga 0.28 1.97 1.01; O -0.93 1.06 2.33; Zn -2.03 -0.52 1.84; O 2.05 -1.91 0.25; O 0.33 2.79 -0.65; O -1.11 -2.20 1.65; In 2.78 -0.18 1.21; O 1.81 1.54 2.01; O -0.43 -1.52 -2.79; O -2.18 2.07 -1.31; O -3.24 0.19 0.52; O 1.42 -1.01 2.81; O -0.57 -3.26 -0.59"}, "cell's_gap_eV": {"r²SCAN": 1.62, "HSE06": 2.73, "DD-PBE0": 3.75, "HISS": 3.71, "HSE06, relaxed": 2.79}, "calculated_static_permittivity_in_the_correction": 12.9, "charges": [{"charge": "+1", "starting_structures": "27", "it_is": "a fluoride ion", "its_anions": [{"atom": "F", "its_metals_(and_how_many_O_each_has)": "Ga at 2.11 Å (4 O), Ga at 2.23 Å (4 O), In at 2.26 Å (6 O), In at 2.56 Å (5 O)", "Bader_charge_e": -0.81}], "from_the_chosen_site_Å": 0.47, "film's_change": {"furthest_move": "O by 0.99 Å", "move_over_0.5_Å": "2 O", "bonds_broken": "2 In–O and 1 Zn–O", "bonds_made": "2 In–O and 3 Ga–O"}, "atoms_within_3.5_Å_xyz": "F 0.00 0.00 0.00; Ga -0.13 -2.07 -0.39; Ga -0.06 2.03 0.92; In -1.21 0.60 -1.81; In 2.34 -0.28 1.01; O -0.45 -1.40 -2.14; O 1.69 -2.03 -0.01; O -1.28 0.99 2.10; O -0.20 2.50 -0.86; O 1.45 1.50 1.89; Zn -2.34 -0.63 1.53; O -1.36 -2.26 1.14; O -2.92 0.15 -0.14; O 1.05 -1.07 2.62; Zn 0.28 0.60 3.38", "its_own_atoms'_wavenumbers_cm⁻¹": [327, 303, 197], "formation_energy_eV": {"r²SCAN": -0.86, "HSE06": -0.54, "DD-PBE0": -0.1, "HISS": -0.05, "HSE06, relaxed": -0.5}, "of_which_the_images'_correction_in_r²SCAN_eV": 0.08, "to_add_for_a_free_energy_eV": {"against": "1 bar of F₂ and 0.2 bar of O₂", "100 °C": -0.06}}, {"charge": "−1", "starting_structures": "47, of which 27 shared their charge with a band, or had no bond to hold it", "it_is": "a fluoride ion, with two electrons trapped near it", "its_anions": [{"atom": "F", "its_metals_(and_how_many_O_each_has)": "Ga at 1.99 Å (4 O), In at 2.21 Å (5 O), In at 2.44 Å (4 O)", "Bader_charge_e": -0.81}], "trapped_electrons": {"of_the_highest_filled_level": "Ga with 3 O has 20% (and gains 0.56 e), In with 4 O has 18% (and gains 0.52 e)", "closest_of_those_metals": "Ga–In at 2.67 Å, against 3.28 in the perfect film"}, "from_the_chosen_site_Å": 1.29, "film's_change": {"furthest_move": "O by 0.40 Å", "bonds_made": "1 Ga–O"}, "atoms_within_3.5_Å_xyz": "F 0.00 0.00 0.00; Ga -0.62 1.49 1.16; In 1.60 -0.83 1.28; In -1.87 -0.50 -1.49; O -0.72 2.41 -0.43; O 0.82 0.98 2.28; O 0.80 -2.58 0.30; Ga -1.07 -2.55 0.01; O 2.79 0.80 0.39; O -1.93 0.37 2.25; O 0.33 -1.64 2.89; O 1.34 -0.87 -2.98; O -1.11 0.65 -3.15; O 1.70 2.01 -2.30", "its_own_atoms'_wavenumbers_cm⁻¹": [354, 322, 174], "trapped_electrons'_Kohn–Sham_level_from_the_conduction_edge_eV": {"r²SCAN": -0.98, "HSE06": -1.67, "DD-PBE0": -2.59, "HISS": -2.27, "HSE06, relaxed": -1.7}, "formation_energy_eV": {"r²SCAN": -0.14, "HSE06": -0.32, "DD-PBE0": -0.73, "HISS": -0.51, "HSE06, relaxed": -0.36}, "of_which_the_images'_correction_in_r²SCAN_eV": 0.1, "to_add_for_a_free_energy_eV": {"against": "1 bar of F₂ and 0.2 bar of O₂", "100 °C": -0.06}}], "between_the_charges'_forms_in_r²SCAN_Å": {"+1 and −1": 1.0}, "levels_from_the_conduction_edge_eV": {"(+1/−1)": {"r²SCAN": 0.36, "HSE06": 0.11, "DD-PBE0": -0.32, "HISS": -0.23, "HSE06, relaxed": 0.07}}, "stablest_of_these_charges_at_the_conduction_edge,_before_any_hop": {"r²SCAN": "+1", "HSE06": "+1", "DD-PBE0": "−1", "HISS": "−1", "HSE06, relaxed": "+1"}, "those_methods_agree_on_it": false, "notes": ["In r²SCAN, HSE06 and relaxed HSE06 it's a shallow donor here, unless the ion can leave its site behind, and this form at −1 is at most metastable."], "note_on_the_runs": "A run of rough relaxations has up to four, with the time of all and the steps of the longest.", "run_times": ["rough r²SCAN relaxations of a search, in our DFT code, 30 runs (174 atoms): 66 to 3,540 s each on 4 vCPUs (AMD EPYC, Intel Xeon).", "relaxations with a learned potential, and not DFT, 2 runs (174 atoms): 5 to 6 s each on one shared H100.", "r²SCAN relaxation and single point, in our DFT code, 3 runs (174 atoms): 164 to 229 s each on 8 vCPUs (AMD EPYC).", "single points in HSE06, DD-PBE0, HISS, with the search for lower states, in our DFT code, 3 runs (174 atoms): 48 to 62 s each on one H100.", "HSE06 relaxation and single point, in our DFT code, 3 runs (174 atoms): 25 to 30 s each on one H100.", "r²SCAN force constants by finite differences, in our DFT code, 3 runs (174 atoms): 194 to 631 s each on 8 vCPUs (AMD EPYC, Intel Xeon).", "the molecule F₂ in each method, with its modes, in our DFT code (2 atoms): 118 s on 8 vCPUs (AMD EPYC).", "the molecule O₂ in each method, in our DFT code (2 atoms): 42 s on one H200.", "single points in r²SCAN, HSE06, DD-PBE0, HISS, with the search for lower states, in our DFT code (174 atoms): 141 s on one H100.", "single points in HSE06, with the search for lower states, in our DFT code (174 atoms): 43 s on one H100."]}